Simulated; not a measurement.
{"formula": "TaZnGa2", "space_group": "I-4m2", "property": "relaxed structure and formation energy", "method": {"name": "r²SCAN", "program": "dft", "known_error": "On alloys and other crystals with few anions or none in our tests, it missed measured formation enthalpies by 0.05 eV per atom and volumes by 1.5% on average. Its competing phases and elements may have used any of our builds. Put on one zero, their energies agreed within 0.13 meV per atom in nine of ten, but about one magnetic run in fifty ended in another state."}, "notes": ["A learned potential took the relaxation's first steps, and DFT finished it. No distortion of lower symmetry was looked for, except any that an order of spins or orbitals brings, so the crystal may be unstable against one.", "The values with spin–orbit coupling rest on a further run, with no atom moved. All the others leave it out.", "The hull is built from a list of measured and predicted phases of these elements, in the same method. Most of those were relaxed by a learned potential and then loosely by DFT, which in a few left the potential's cell as it was.", "In our tests the cohesive energies of 22 transition metals missed by 0.4 eV per atom on average, and a compound carries its elements' errors in proportion.", "The states at the Fermi level are averaged over about 0.1 eV.", "A label such as Ga1 counts that element's sites, in the structure's order.", "The formation energy is relative to bcc Ta, hcp Zn and α-Ga.", "Our list of phases has no other structure of this formula, so none was compared."], "structure": {"cell": {"a": 3.731, "c": 8.886}, "sites": [["Ta", "2a", 0, 0, 0], ["Zn", "2c", 0, 0.5, 0.25], ["Ga", "2b", 0, 0, 0.5], ["Ga", "2d", 0, 0.5, 0.75]], "relaxed_in": "r²SCAN", "before_relaxation": {"source": "a calculated one from the Alexandria database", "space_group": "I-4m2", "cell": {"a": 3.77, "c": 8.96}, "sites": [["Ta", "2a", 0, 0, 0], ["Zn", "2c", 0, 0.5, 0.25], ["Ga", "2b", 0, 0, 0.5], ["Ga", "2d", 0, 0.5, 0.75]]}}, "values": {"formation_energy_eV_per_atom": -0.168, "energy_above_hull_meV_per_atom": 40, "cohesive_energy_eV_per_atom": 3.94, "band_gap_eV": 0.0, "states_at_fermi_level_per_eV_per_atom": 0.26, "unenhanced_sommerfeld_coefficient_mJ_per_K2_per_mol_of_atoms": 0.61, "density_g_per_cm3": 10.36, "volume_Å3_per_atom": 15.46, "magnetic_order": "none", "formation_energy_with_spin_orbit_eV_per_atom": -0.168, "band_gap_with_spin_orbit_eV": 0.0, "states_at_fermi_level_with_spin_orbit_per_eV_per_atom": 0.26, "dimensions_of_bonding": 3, "is_polar": false, "nearest_neighbours_Å": {"Ta–Ga": 2.64, "Zn–Ga": 2.64}, "neighbours": {"Ta": "8 Ga (4 at 2.64 and 4 at 2.90 Å) and 4 Zn at 2.90 Å [cuboctahedron]", "Zn": "8 Ga (4 at 2.64 and 4 at 2.90 Å) and 4 Ta at 2.90 Å [cuboctahedron]", "Ga1": "4 Ta at 2.64 Å, 4 Zn at 2.90 Å and 4 Ga at 2.90 Å [cuboctahedron]", "Ga2": "4 Zn at 2.64 Å, 4 Ta at 2.90 Å and 4 Ga at 2.90 Å [cuboctahedron]"}, "shortest_distances_of_other_pairs_Å": {"Ta–Ta": 3.73, "Zn–Zn": 3.73}, "lowest_mixture_of_other_formulas": [{"formula": "Ta5Ga13", "space_group": "Cmmm", "share_of_atoms": 0.346, "formation_energy_eV_per_atom": -0.232, "structure_is_by_analogy": true}, {"formula": "TaZn3Ga3", "space_group": "R-3m", "share_of_atoms": 0.337, "formation_energy_eV_per_atom": -0.15, "structure_is_by_analogy": true}, {"formula": "TaZnGa", "space_group": "P4_122", "share_of_atoms": 0.317, "formation_energy_eV_per_atom": -0.246, "structure_is_from": "our own calculations"}], "energy_above_that_mixture_meV_per_atom": 40}, "notes_on_the_results": {"notes": ["No lower state came from starting with parallel spins."]}, "run_times": {"relaxation_and_ground_state": ["The learned potential PET-MAD, first guess at the structure, which DFT may not use (4 atoms): 16 s on 4 vCPUs (AMD EPYC).", "r²SCAN single point, 4 runs (4 atoms): from 6 s (147 k-points, spin-polarised) to 9 s (512 k-points, spin-polarised, light settings) on 4 vCPUs (AMD EPYC), summing to 29 s.", "r²SCAN relaxation (4 atoms, 600 k-points, 5 steps): 9 s on 4 vCPUs (AMD EPYC).", "r²SCAN relaxation (4 atoms, 3,888 k-points, 4 steps): 12 s on 16 vCPUs (AMD EPYC).", "r²SCAN single point with band energies (4 atoms, 864 k-points, bands at 336 k-points): 16 s on 4 vCPUs (AMD EPYC).", "r²SCAN single point with density of states (4 atoms, 3,087 k-points): 22 s on 4 vCPUs (AMD EPYC).", "r²SCAN+SOC single point with density of states (4 atoms, 3,087 k-points): 21 s on 16 vCPUs (AMD EPYC).", "Together these used 15 vCPU-minutes."]}}